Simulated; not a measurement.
{"series": "Ru(acac)2(CO)2* → Ru(CH3C(O)CHC(CH2)O)(acac)(CO)2* + H* (acac is acetylacetonate, C5H7O2), on the clean faces of conductors", "what_changes": "the face", "about": "These values are gathered from the members' own records, and the series may have further members that aren't given here. A pair of members is compared in the methods that have both. The methods disagree on it if two put it in opposite orders, each by more than any stated margin, and it's otherwise too close to tell if one is within that margin. Signs are counted likewise. A percentage is null where the mean size is within the margin. Agreement between methods doesn't show that they're right.", "quantities": [{"quantity": "the reaction's energy, in eV", "methods_and_checks": ["Plane-wave PAW DFT. rev-vdW-DF2 made the structures and vibrations, from starts that learned potentials proposed, and r²SCAN+rVV10, optB88-vdW and RPBE are single points on those structures. optB88-vdW is close kin to rev-vdW-DF2, so their agreement shows little, and RPBE has no dispersion, so it binds large fragments too weakly. A star marks what is adsorbed. Each fragment is alone in its cell on a clean face, where a film that grows is crowded and rough. Energies are electronic, with no zero-point energy unless they say so. Against 9 binding energies of H, O and small molecules on Ru, Rh and Ir, derived from measurements, the mean absolute error was 0.33 eV (29% of the mean size) in rev-vdW-DF2, 0.49 (43%) in r²SCAN+rVV10, 0.33 (29%) in optB88-vdW and 0.29 (25%) in RPBE. In rev-vdW-DF2, all of them were too strong. RPBE's error is mostly that of NH₃ and two alkanes, which it binds too weakly or not at all. In rev-vdW-DF2, 7 differences between them of over 0.2 eV (0.61 on average) were 25% off, and 100% had the right sign. So rev-vdW-DF2 missed our pass mark (0.2 eV and 25%, with differences under 50% off and 85% right in sign). Trends between faces are barely tested. No measured case had a halogen, a precursor or a large ligand, or was on Mo or a compound. In all 26 whole reactions that were checked against tabulated enthalpies (of metal halides, carbonyls and RuO₄), all four methods put the way from the gaseous precursor to the film too far uphill, by a mean 1.6 to 1.9 eV a molecule (47% to 57% of the mean size). Their spread doesn't show this error, and how it's shared among the steps is unknown."], "members": [{"member": "Ru(0001)", "note": "Ru(acac)2(CO)2* is taken as it lands from the gas, with no full bond from its Ru to the slab. A form with one may be much lower, and may be the one in which it lands on another face.", "rev-vdW-DF2": -1.63, "r²SCAN+rVV10": -1.8, "optB88-vdW": -1.52, "RPBE": -0.78}, {"member": "Ru(10-11)", "rev-vdW-DF2": -0.89, "r²SCAN+rVV10": -0.92, "optB88-vdW": -0.88, "RPBE": -1.42}, {"member": "Ru(10-15)", "rev-vdW-DF2": -1.94, "r²SCAN+rVV10": -2.27, "optB88-vdW": -1.73, "RPBE": -0.82}, {"member": "RuAl(110)", "note": "Ru(acac)2(CO)2* is taken as it lands from the gas, with no full bond from its Ru to the slab. A form with one may be much lower, and may be the one in which it lands on another face.", "rev-vdW-DF2": -1.2, "r²SCAN+rVV10": -1.36, "optB88-vdW": -1.04, "RPBE": -0.33}], "agreement": {"margin": 0.05, "all methods but RPBE": {"on_each_member's_sign": {"agree": 4, "disagree": 0}, "on_each_pair's_order": {"agree": 6, "disagree": 0}}, "all methods": {"on_each_member's_sign": {"agree": 4, "disagree": 0}, "on_each_pair's_order": {"agree": 2, "disagree": 3, "too_close_to_tell": 1}}, "r²SCAN+rVV10 against rev-vdW-DF2": {"on_each_member's_sign": {"agree": 4, "disagree": 0}, "on_each_pair's_order": {"agree": 6, "disagree": 0}, "mean_difference": -0.173, "mean_absolute_difference_as_percent_of_the_mean_size": 12.2, "mean_absolute_difference_in_changes_between_members_as_percent_of_their_mean_size": 25.4}, "optB88-vdW against rev-vdW-DF2": {"on_each_member's_sign": {"agree": 4, "disagree": 0}, "on_each_pair's_order": {"agree": 6, "disagree": 0}, "mean_difference": 0.122, "mean_absolute_difference_as_percent_of_the_mean_size": 8.7, "mean_absolute_difference_in_changes_between_members_as_percent_of_their_mean_size": 18.2}, "RPBE against rev-vdW-DF2": {"on_each_member's_sign": {"agree": 4, "disagree": 0}, "on_each_pair's_order": {"agree": 2, "disagree": 3, "too_close_to_tell": 1}, "mean_difference": 0.578, "mean_absolute_difference_as_percent_of_the_mean_size": 59.5, "mean_absolute_difference_in_changes_between_members_as_percent_of_their_mean_size": 138.8}}}, {"quantity": "the barrier, as the rise from the reactants to the highest of them, the top and the products, in eV", "methods_and_checks": ["Plane-wave PAW DFT. rev-vdW-DF2 made the structures and vibrations, from starts that learned potentials proposed, and r²SCAN+rVV10, optB88-vdW and RPBE are single points on those structures. optB88-vdW is close kin to rev-vdW-DF2, so their agreement shows little, and RPBE has no dispersion, so it binds large fragments too weakly. A star marks what is adsorbed. Each fragment is alone in its cell on a clean face, where a film that grows is crowded and rough. Energies are electronic, with no zero-point energy unless they say so. Against 15 barriers of small molecules on Ru, Rh, Ir and NiAl, derived from measurements (three are those of functionals that match molecular beams, one of them RPBE), the mean absolute error was 0.41 eV (46% of the mean size) in rev-vdW-DF2, 0.50 (55%) in r²SCAN+rVV10, 0.35 (39%) in optB88-vdW and 0.16 (18%) in RPBE. On average rev-vdW-DF2 put the 7 from the gas 0.56 eV (77%) too low, the 5 splittings on the surface 0.29 eV (31%) too low and the 3 recombinations 0.28 eV (22%) too high. In rev-vdW-DF2, 29 differences between them of over 0.2 eV (0.87 on average) were 58% off, and 86% had the right sign. So rev-vdW-DF2 missed our pass mark (0.2 eV and 25%, with differences under 50% off and 85% right in sign). RPBE met it. Trends between faces are barely tested. No measured case had a halogen, a precursor or a large ligand, or was on Mo or a silicide. In all 26 whole reactions that were checked against tabulated enthalpies (of metal halides, carbonyls and RuO₄), all four methods put the way from the gaseous precursor to the film too far uphill, by a mean 1.6 to 1.9 eV a molecule (47% to 57% of the mean size). Their spread doesn't show this error, and how it's shared among the steps is unknown."], "members": [{"member": "Ru(0001)", "note": "Ru(acac)2(CO)2* is taken as it lands from the gas, with no full bond from its Ru to the slab. A form with one may be much lower, and may be the one in which it lands on another face.", "rev-vdW-DF2": 0.04, "r²SCAN+rVV10": 0.05, "optB88-vdW": 0.07, "RPBE": 0.06}, {"member": "Ru(10-11)", "rev-vdW-DF2": 0.1, "r²SCAN+rVV10": 0.11, "optB88-vdW": 0.13, "RPBE": 0.16}, {"member": "Ru(10-15)", "rev-vdW-DF2": 0.51, "r²SCAN+rVV10": 0.34, "optB88-vdW": 0.56, "RPBE": 1.11}, {"member": "RuAl(110)", "note": "Ru(acac)2(CO)2* is taken as it lands from the gas, with no full bond from its Ru to the slab. A form with one may be much lower, and may be the one in which it lands on another face.", "rev-vdW-DF2": 0.06, "r²SCAN+rVV10": 0.06, "optB88-vdW": 0.09, "RPBE": 0.11}], "agreement": {"margin": 0.05, "all methods but RPBE": {"on_each_member's_sign": {"agree": 3, "disagree": 0, "too_close_to_tell": 1}, "on_each_pair's_order": {"agree": 4, "disagree": 0, "too_close_to_tell": 2}}, "all methods": {"on_each_member's_sign": {"agree": 3, "disagree": 0, "too_close_to_tell": 1}, "on_each_pair's_order": {"agree": 4, "disagree": 0, "too_close_to_tell": 2}}, "r²SCAN+rVV10 against rev-vdW-DF2": {"on_each_member's_sign": {"agree": 3, "disagree": 0, "too_close_to_tell": 1}, "on_each_pair's_order": {"agree": 4, "disagree": 0, "too_close_to_tell": 2}, "mean_difference": -0.0375, "mean_absolute_difference_as_percent_of_the_mean_size": 26.8, "mean_absolute_difference_in_changes_between_members_as_percent_of_their_mean_size": 37.9}, "optB88-vdW against rev-vdW-DF2": {"on_each_member's_sign": {"agree": 3, "disagree": 0, "too_close_to_tell": 1}, "on_each_pair's_order": {"agree": 4, "disagree": 0, "too_close_to_tell": 2}, "mean_difference": 0.035, "mean_absolute_difference_as_percent_of_the_mean_size": 19.7, "mean_absolute_difference_in_changes_between_members_as_percent_of_their_mean_size": 4.1}, "RPBE against rev-vdW-DF2": {"on_each_member's_sign": {"agree": 3, "disagree": 0, "too_close_to_tell": 1}, "on_each_pair's_order": {"agree": 4, "disagree": 0, "too_close_to_tell": 2}, "mean_difference": 0.183, "mean_absolute_difference_as_percent_of_the_mean_size": 102.8, "mean_absolute_difference_in_changes_between_members_as_percent_of_their_mean_size": 120.7}}}]}